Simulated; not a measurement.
{"formula": "Ca3SbBO3", "space_group": "P6_3/mmc", "property": "band gap under pressure", "method": {"name": "r²SCAN, from cells of slightly less and more volume with the shape and atoms relaxed, at 0 K", "program": "dft", "known_error": "In our tests of r²SCAN on nine mostly stiff crystals without moments, the gap's dE/d ln V was on average 1.0 eV from the measured one and its dE/dP 7 meV per GPa, though a soft crystal's error per GPa can be many times that."}, "notes": ["The slopes leave out spin–orbit coupling, which can change them.", "The remaining notes are on the crystal's structure and ground state.", "The gap in r²SCAN is typically 20 to 30% too narrow, by our tests.", "With spin–orbit coupling a gap in r²SCAN is usually too narrow, so it needn't be nearer the real one than the gap without."], "values": {"gap_slope_with_pressure_meV_per_GPa": 19.4, "gap_slope_with_log_volume_eV": -1.27, "least_direct_gap_slope_with_log_volume_eV": -1.01, "hydrostatic_bulk_modulus_GPa": 65.4}, "structure": {"cell": {"a": 5.132, "c": 12.781}, "sites": [["Ca", "2b", 0, 0, 0.25], ["Ca", "4f", "1/3", "2/3", 0.6135], ["Sb", "2a", 0, 0, 0], ["B", "2c", "1/3", "2/3", 0.25], ["O", "6h", 0.4879, 0.9758, 0.25]], "relaxed_in": "r²SCAN", "starting_structure": "a calculated one, made by putting other elements into a structure from the Materials Project or the Crystallography Open Database and relaxing it with the learned potential PET-OMat"}, "ground_state": {"method": "r²SCAN", "program": "dft", "energy_above_hull_meV_per_atom": 0, "band_gap_eV": 2.55, "band_gap_with_spin_orbit_eV": 2.39, "magnetic_order": "none"}, "notes_on_the_results": {"notes": ["With 2% less and more volume (steps of 0.02 in ln V), and the shape and atoms relaxed, the pressure changes by +1.36 and −1.25 GPa, which is a bulk modulus of 65.4 GPa. Each 1% of volume changes a by 0.26% and c by 0.47%.", "The r²SCAN gap changes by +25 meV when squeezed and by −26 meV when stretched, so dE/d ln V is −1.27 eV and dE/dP is 19.4 meV per GPa.", "The least direct gap changes by +20 meV when squeezed and by −21 meV when stretched, so its dE/d ln V is −1.01 eV and its dE/dP is 15.5 meV per GPa."]}, "run_times": {"this_property": ["r²SCAN relaxation in a fixed cell, 5 runs (16 atoms, 192 k-points): from 6 s (1 step) to 14 s (4 steps) on 16 vCPUs (AMD EPYC), summing to 50 s.", "r²SCAN single point with band energies, 3 runs (16 atoms, 50 k-points, bands at 26 k-points): 14 to 16 s each on 4 vCPUs (AMD EPYC), summing to 45 s.", "Together these used 16 vCPU-minutes."]}}